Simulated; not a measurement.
{"formula": "AgInSe2", "space_group": "I-42d", "property": "a calculation that gave no result", "of": {"calculation": "the electrons' response", "settings": {"functional": "hse06"}}, "method": {"name": "the electrons' response in HSE06, for the crystal as relaxed in r²SCAN+rVV10", "program": "dft"}, "notes": ["The remaining notes are on the crystal's structure and ground state.", "r²SCAN+rVV10 puts Cu's and Ag's filled d levels too high, so such a compound's gap is typically 0.6 to 1.1 eV too narrow, and can close."], "structure": {"cell": {"a": 6.124, "c": 11.774}, "sites": [["Ag", "4a", 0, 0, 0], ["In", "4b", 0, 0, 0.5], ["Se", "8d", 0.2556, 0.25, 0.125]], "relaxed_in": "r²SCAN+rVV10", "starting_structure": "a measured one from the Crystallography Open Database"}, "ground_state": {"method": "r²SCAN+rVV10", "program": "dft", "energy_above_hull_meV_per_atom": 0, "magnetic_order": "none"}, "notes_on_the_results": {"notes": ["The electrons, or their response, did not reach self-consistency."]}, "run_times": {"this_calculation": ["HSE06 single point (8 atoms, 36 k-points): 53 s on 16 vCPUs (AMD EPYC).", "HSE06 DFPT permittivity and Born charges with their ground state, with its SCF unconverged, 2 runs (8 atoms, 36 k-points): 16 to 26 s each on 16 vCPUs (AMD EPYC).", "Together these used 25 vCPU-minutes."]}}